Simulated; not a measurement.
{"formula": "Mg2AsN3", "space_group": "Cmc2_1", "property": "vacancy", "of": {"defect": "N vacancy", "site": ["N", "4a", 0, 0.3675, 0.8674], "charge": 0}, "method": {"name": "r²SCAN supercell, relaxed in a fixed cell", "program": "dft", "known_error": "In 25 pure metals the vacancy's energy was 0.3 eV from the measured one on average and up to 1.1 eV off, and five vacancies other than O's in compounds with a gap were 0.2 to 1.1 eV too low; no alloy or metallic compound was checked, and of magnetic compounds only two oxides, whose O vacancies were 0.3 and 0.9 eV too high."}, "notes": ["It is in a supercell of 96 atoms that repeats every 11.5 Å.", "In the compound the chemical potential of N is at most its element's, and wherever it is lower, the vacancy costs less by as much.", "Only the neutral defect was calculated, though in a crystal with a gap a charged one may cost less.", "An element's sites are numbered in the order in which the structure lists them.", "The remaining notes are on the crystal's structure and ground state.", "The gap in r²SCAN is typically 20 to 30% too narrow, by our tests."], "structure": {"cell": {"a": 9.93, "b": 5.745, "c": 5.036}, "sites": [["Mg", "8b", 0.1661, 0.163, 0], ["As", "4a", 0, 0.3334, 0.5005], ["N", "4a", 0, 0.3675, 0.8674], ["N", "8b", 0.1494, 0.1884, 0.4138]], "relaxed_in": "r²SCAN", "starting_structure": "a calculated one, made by putting other elements into a structure from the Materials Project or the Crystallography Open Database and relaxing it with the learned potential PET-OMat"}, "values": {"formation_energy_with_its_atom_put_in_its_element_eV": 2.31, "the_same_with_no_atom_moved_eV": 2.66, "element_as": "N₂ molecules", "change_of_net_moment_muB": 1.0}, "ground_state": {"method": "r²SCAN", "program": "dft", "energy_above_hull_meV_per_atom": 0, "magnetic_order": "none"}, "notes_on_the_results": {"notes": ["Of the sites that DFT relaxed, the cheapest is N1.", "Relaxing moves the nearest atoms: 2 As by 0.06 Å inwards; 2 Mg by 0.05 Å outwards.", "The crystal's gap in r²SCAN is 3.26 eV, and the vacancy leaves 1.0 electrons in it, about 1.2 eV above the valence band, and 1.0 empty states in it, about 2.0 eV above the valence band. Further filled levels lie up to about 0.2 eV above the valence band.", "A learned potential (PET-OMat) gave DFT its first guesses, and found no other low minimum by pushing the atoms around this vacancy. Also relaxed: N2, 0.78 eV higher (its largest move is Mg's 0.18 Å and its highest filled level lies about 2.5 eV above the valence band)."]}, "run_times": {"this_property": ["The learned potential PET-OMat, relaxations of a supercell with a vacancy (95 atoms, 2 defect positions): 78 s on 16 vCPUs (Intel Xeon).", "r²SCAN relaxation in a fixed cell, 5 runs (4 k-points): from 21 s (96 atoms, 4 steps) to 48 s (95 atoms, spin-polarised, 5 steps) on 16 vCPUs (AMD EPYC), summing to 2.7 min.", "r²SCAN single point, 7 runs (95 atoms, spin-polarised): from 27 s (4 k-points) to 83 s (16 k-points) on 16 vCPUs (AMD EPYC), summing to 4.7 min.", "r²SCAN single point, 2 runs (12 atoms): 6 s (32 k-points) and 10 s (128 k-points) on 4 vCPUs (AMD EPYC).", "Together these used 2.3 vCPU-hours.", "Its runs, timed or not, include those on the perfect crystal, but not any shared ones behind its element's energy."]}}